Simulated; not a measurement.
{"formula": "BaCu3Ga2", "space_group": "Cmcm", "property": "Bader charges", "method": {"name": "r²SCAN, with Bader's analysis of the density", "program": "our DFT code", "known_error": "In our tests on over 100 crystals, our DFT code's and VASP's mean charges of an element differed by 0.01 e in the median, and by about 0.3 e at most, in perchlorates, where our DFT code's match a calculation with all the electrons."}, "notes": ["A Bader charge is not an oxidation state: in a salt it's usually smaller, and in an alloy it also counts how the atoms share the space.", "Our own script averages the atoms' charges, and gives any maximum of the density on a bond between two like atoms of a non-metal or metalloid to those atoms.", "Electrons between the atoms, as in an electride, count as an atom's unless the density has a maximum there."], "values": {"mean_charges_e": {"Ba": 1.2, "Cu": -0.36, "Ga": -0.06}, "mean_basin_volumes_Å3": {"Ba": 26.3, "Cu": 16.9, "Ga": 16.7}}, "structure": {"cell": {"a": 10.485, "b": 7.993, "c": 5.266}, "sites": [["Ba", "4c", 0, 0.1679, 0.25], ["Cu", "4c", 0, 0.578, 0.25], ["Cu", "8g", 0.1999, 0.7703, 0.25], ["Ga", "8e", 0.302, 0, 0]], "relaxed_in": "r²SCAN", "starting_structure": "a calculated one from the Alexandria database"}, "ground_state": {"method": "r²SCAN", "program": "our DFT code", "energy_above_hull_meV_per_atom": 42, "magnetic_order": "none"}, "run_times": {"this_property": ["Our DFT code, r²SCAN single point with Bader charges (12 atoms, 420 k-points): 20 s on 16 vCPUs (AMD EPYC)."]}}